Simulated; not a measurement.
{"formula": "ScPdSb", "space_group": "F-43m", "property": "Seebeck coefficient against doping and temperature", "of": {"carriers": "electrons"}, "method": {"name": "Boltzmann equation at a constant relaxation time, on HSE06's bands with spin–orbit coupling, as our own script fitted them to its levels and r²SCAN's", "program": "The DFT code and BoltzTraP2 26.3.1", "known_error": "In our tests on 16 doped crystals with gaps under 1 eV in r²SCAN, it missed 66 measured coefficients by 20 μV/K in the median, and nine in ten by under 70."}, "notes": ["BoltzTraP2 interpolated the bands from 158 k-points that symmetry leaves distinct, and misses further points near the edges by about 1 meV.", "In an intermetallic compound of a transition metal, HSE06 can make the gap far too wide.", "The undoped values hang on the gap, and the coefficient above all on the assumption that electrons and holes have the same relaxation time. At 300 K they hold only for a perfect crystal, since a real one's defects can outnumber so few carriers.", "Each mass is that of one parabolic band with as many electrons and the same conductivity or Seebeck coefficient. Those are of the electrons alone, and count the undoped crystal's own among them.", "While one sign of carrier conducts, the coefficient depends on how the relaxation time changes with energy, and not on its length. The second set of values has scattering in proportion to the density of states, which in doped crystals missed measurements by more, nearly always falling short, and sometimes had the wrong sign.", "The highest power factor is sought among the dopings of 10¹⁷ to 10²¹ per cm³ that give the coefficient the carriers' own sign, and leave the Fermi level within 0.5 eV of the gap.", "Doping only moves the Fermi level in the static crystal's bands, which is crude at 10²¹ per cm³. Phonon drag and polarons are left out, and whether the crystal can be so doped or so heated isn't calculated."], "caution": "Some of these results are doubtful; see the notes after them.", "values": {"net_doping_per_cm3": [1e+18, 1e+19, 1e+20, 1e+21], "seebeck_coefficient_microvolt_per_K": {"300 K": [-600, -403, -210, -58], "600 K": [-30, -415, -285, -107], "900 K": [37, -84, -308, -144]}, "seebeck_coefficient_with_scattering_by_density_of_states_microvolt_per_K": {"300 K": [-560, -369, -180, -42], "600 K": [308, -139, -249, -82], "900 K": [227, 197, -189, -113]}, "conductivity_over_relaxation_time_1e18_per_ohm_m_s": {"300 K": [0.043, 0.43, 4.3, 44], "600 K": [0.23, 0.48, 4.4, 44], "900 K": [1.5, 1.4, 4.5, 43]}, "undoped_seebeck_coefficient_microvolt_per_K": {"300 K": 207, "600 K": 84, "900 K": 50}, "undoped_seebeck_coefficient_with_scattering_by_density_of_states_microvolt_per_K": {"300 K": 633, "600 K": 328, "900 K": 229}, "undoped_conductivity_over_relaxation_time_1e18_per_ohm_m_s": {"300 K": 0.0019, "600 K": 0.24, "900 K": 1.5}, "undoped_carriers_of_each_sign_per_cm3": {"300 K": 1.4e+16, "600 K": 1.9e+18, "900 K": 1.2e+19}, "fermi_level_above_the_conduction_band_bottom_eV": {"300 K": [-0.12, -0.06, 0.01, 0.16], "600 K": [-0.24, -0.16, -0.04, 0.15], "900 K": [-0.27, -0.25, -0.11, 0.13]}, "conductivity_mass_in_electron_masses": {"300 K": [0.66, 0.65, 0.65, 0.64], "600 K": [0.65, 0.65, 0.64, 0.65], "900 K": [0.65, 0.65, 0.65, 0.66]}, "seebeck_mass_in_electron_masses": {"300 K": [2.3, 2.3, 2.2, 2.0], "600 K": [2.1, 2.1, 2.1, 2.0], "900 K": [2.0, 2.0, 2.0, 1.9]}, "highest_power_factor_over_relaxation_time_1e10_W_per_m_K2_s": {"300 K": 21, "600 K": 53, "900 K": 89}, "doping_at_that_power_factor_per_cm3": {"300 K": 2e+20, "600 K": 6e+20, "900 K": 9e+20}, "seebeck_coefficient_at_that_power_factor_microvolt_per_K": {"300 K": -142, "600 K": -147, "900 K": -150}, "gap_of_these_bands_eV": 0.4}, "structure": {"cell": {"a": 6.342}, "sites": [["Sc", "4a", 0, 0, 0], ["Pd", "4c", 0.25, 0.25, 0.25], ["Sb", "4b", 0.5, 0.5, 0.5]], "relaxed_in": "r²SCAN", "starting_structure": "a calculated one from the Materials Project"}, "ground_state": {"method": "r²SCAN", "program": "dft", "energy_above_hull_meV_per_atom": 0, "magnetic_order": "none"}, "notes_on_the_results": {"notes": ["The bands are r²SCAN's, corrected by a fit to HSE06's own levels at 58 k-points. Near the edges the fit misses a point that is left out of it by about 3 meV, on average.", "The bands have a gap of 0.40 eV, against a gap of 0.27 eV in r²SCAN with spin–orbit coupling.", "Within 0.3 eV of their bottom, the conduction bands have minima at X (3 valleys). Valleys with a barrier of under 15 meV between them count as one.", "The undoped crystal's own electrons and holes change the coefficient by 10 μV/K or more up to 10¹⁹ per cm³ at 600 K and up to 10²⁰ at 900 K, and the second set's often at heavier doping and lower temperature too. Those values, of which some even have their sign reversed, hang on the gap, and on giving electrons and holes the same relaxation time.", "The remaining notes are on the crystal's structure and ground state.", "Without spin–orbit coupling, a narrow gap in r²SCAN of a compound of Sb, Te, Hg or Tl can be too wide as well as too narrow."]}, "run_times": {"this_property": ["r²SCAN+SOC single point with band energies, 7 runs (3 atoms, 7×7×7 k-mesh): from 10 s (bands at 13 k-points) to 25 s (bands at 85 k-points) on 4 vCPUs, summing to 2.0 min.", "Gaussian-process model of a hybrid's correction to the bands, 3 runs: 1 s each on 4 vCPUs (AMD EPYC), summing to 3 s.", "HSE06+SOC single point with band energies, 2 runs (3 atoms, 5×5×5 k-mesh, light settings): 39 s (bands at 20 k-points) and 59 s (bands at 28 k-points) on 16 vCPUs (AMD EPYC).", "BoltzTraP2, band interpolation and Boltzmann transport (3 atoms, 12 bands, 158 irreducible k-points): 19 s on 4 vCPUs (AMD EPYC).", "BoltzTraP2, band interpolation and search for valleys (3 atoms, 12 bands, 158 irreducible k-points): 27 s on 4 vCPUs (AMD EPYC).", "Together these used 37 vCPU-minutes."]}}